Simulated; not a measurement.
{"formula": "BaPt5Sn2", "space_group": "Immm", "property": "Mössbauer parameters", "of": {"nucleus": "119Sn"}, "method": {"name": "r²SCAN", "program": "dft", "known_error": "In our tests its isomer shifts missed 27 measured ones by 0.12 mm/s on average, and its splittings were typically a quarter off, and too large for tin(II)."}, "notes": ["The parameters are for atoms at rest. Velocities are for the γ ray of 23.87 keV. The splitting has the sign of eQVzz, for the excited level's tabulated quadrupole moment Q of −132 mb (Stone, IAEA, INDC(NDS)-0833, 2021).", "The isomer shift is against CaSnO₃ or SnO₂, from the density at the nucleus by a straight line that is fitted to the measured shifts of 27 sites. How well it ranks similar crystals hasn't been tested.", "Spin–orbit coupling is left out, which can move the gradients at and beside Pt and Sn. In our tests it moved some heavy elements' by next to nothing, and Bi's in Bi₂Se₃ by over half."], "values": {"sites": {"Sn": {"isomer_shift_mm_per_s": 1.58, "quadrupole_splitting_mm_per_s": -1.1, "Vzz_1e21_V_per_m2": 13.2, "asymmetry": 0.17, "Vzz_axis": "along a"}}}, "structure": {"cell": {"a": 4.149, "b": 7.384, "c": 10.7}, "sites": [["Ba", "2a", 0, 0, 0], ["Pt", "2d", 0.5, 0, 0.5], ["Pt", "8l", 0, 0.189, 0.3649], ["Sn", "4j", 0.5, 0, 0.2539]], "relaxed_in": "r²SCAN", "starting_structure": "a guess, made by putting other elements into a known structure and scaling its cell"}, "ground_state": {"method": "r²SCAN", "program": "dft", "energy_above_hull_meV_per_atom": 124, "magnetic_order": "none"}, "notes_on_the_results": {"notes": ["By Löwdin's projections, Sn's valence shell holds 1.37 s and 2.70 p electrons, of which the p orbital along the axis of Vzz holds 0.82 electrons, and the two across it 0.94 each on average. These counts move charge from anions to cations, so they compare only between sites with like neighbours, and to about 0.03 electron. In our tests an imbalance of under 0.2 electron followed the gradient poorly. In a few test crystals an s electron was worth about +3.6 mm/s of shift, and a p electron −0.4."]}, "run_times": {"this_property": ["r²SCAN single point with electric field gradients, 2 runs (8 atoms): 12 s (1,215 k-points) and 21 s (2,400 k-points) on 16 vCPUs (AMD EPYC).", "r²SCAN single point (8 atoms, 540 k-points): 26 s on 4 vCPUs (AMD EPYC).", "Together these used 11 vCPU-minutes."]}}